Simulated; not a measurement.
{"formula": "Ge3Ir2S3", "space_group": "R-3", "property": "point defect", "of": {"defect": "interstitial H"}, "method": {"name": "r²SCAN supercell at one k-point, searched from several starting structures in PBEsol, corrected for its size, and set against HSE06's band edges", "program": "VASP 6.6.1, with our DFT code for the band edges and the permittivity, and pydefect 0.10.1 for the correction", "known_error": "Hydrogen's levels were 0.07 eV from measured ones on average in eight semiconductors; formation energies were 0.5 eV off for Schottky and Frenkel pairs, nearly all in halides, and a like calculation of neutral oxygen vacancies was 0.8 eV off."}, "notes": ["Charges from +1 to −1 were calculated, in a supercell of 64 atoms whose images lie 11.8 Å apart. There, at one mean-value k-point, away from Γ, VASP relaxed 15 defect structures with PBEsol, and then, with r²SCAN, the best at each charge that the defect held. A relaxation stops, often at its first step in the second functional, once it is predicted to gain under 4 meV more in the first or 8 meV in the second, and that gain is counted. One that runs out of steps may have up to 50 meV left. The size correction (after Kumagai and Oba) uses a static permittivity of 16.6 to 17.0 by axis.", "H₂ is taken as no richer than at 1000 K and 1 bar, and all else is at 0 K. Steam and hydrogen's other gaseous compounds are counted only as solids at 0 K, so in a crystal that hydrogen reduces easily the true formation energy is higher.", "Only its likeliest places were calculated, so a lower one may have been missed. Only the nearest neighbours are listed, so longer bonds may be left out.", "The remaining notes are on the crystal's structure and ground state.", "The gap in r²SCAN is typically 20 to 30% too narrow, by our tests."], "structure": {"cell": {"a": 11.768, "c": 14.482}, "sites": [["Ge", "18f", 0.0168, 0.1781, 0.3399], ["Ge", "18f", 0.0588, 0.6, 0.6027], ["Ir", "6c", 0, 0, 0.2482], ["Ir", "18f", 0.0004, 0.4987, 0.7528], ["S", "18f", 0.0251, 0.1881, 0.8348], ["S", "18f", 0.0508, 0.596, 0.0958]], "relaxed_in": "r²SCAN", "starting_structure": "a calculated one from the Open Quantum Materials Database"}, "values": {"host_band_gap_eV": 1.59, "stable_charges": [1, -1], "transition_levels": [{"charges": "+1/-1", "above_valence_band_eV": 0.24, "below_conduction_band_eV": 1.35}], "formation_energy_with_fermi_level_at_valence_band_top_eV": {"+1": 1.29, "-1": 1.78}, "formation_energy_with_fermi_level_in_mid_gap_eV": 0.98, "growth_for_these_energies": {"favours_the_defect": "most", "chemical_potentials_from_elements_at_0_K_eV": {"H": -0.71}, "in_equilibrium_with": ["H₂ gas at 1000 K and 1 bar"]}}, "ground_state": {"method": "r²SCAN", "program": "our DFT code", "energy_above_hull_meV_per_atom": 0, "magnetic_order": "none"}, "notes_on_the_results": {"notes": ["Aligned by the mean electrostatic potential, HSE06's valence-band top lies 0.20 eV below r²SCAN's, and its conduction-band bottom 0.20 eV above r²SCAN's, whose gap is 1.19 eV with the supercell's settings. These values leave out spin–orbit coupling, which hardly changes the ground state's gap. Unless it is said below, a deep level stays put while those edges move, so its depth changes by that edge's shift.", "The level (+1/−1) takes more than one electron at once (negative U), and there the charge 0 lies 0.23 eV higher by a hydrogen-like estimate.", "At a charge of +1, it has 1 Ir at 1.59 Å. At a charge of −1, it has 1 Ge at 1.62 Å, and one Ge atom has moved 0.8 Å towards it."]}, "run_times": {"this_property": ["Our DFT code, HSE06 single point with band energies (32 atoms, 32 k-points, bands at 1 k-point): 3.4 min on 32 vCPUs (AMD EPYC).", "Our DFT code, r²SCAN single point with band energies (32 atoms, 32 k-points, bands at 4 k-points): 11 s on 16 vCPUs (AMD EPYC).", "Our DFT code, r²SCAN DFPT Γ-point phonons, permittivity and Born charges with their ground state (32 atoms, 54 k-points, further k-points of its own for the field's response): 12 s on one H100 GPU.", "pydefect, finite-size charge corrections, 15 runs: 2 to 3 s each on 4 vCPUs (AMD EPYC), summing to 37 s.", "Its runs, timed or not, include those on the perfect crystal, and any on an element, but not those behind its hull of competing phases."]}}